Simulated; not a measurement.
{"formula": "ScAl3", "space_group": "Pm-3m", "property": "a first look at the mean thermal expansion and, from orthorhombic up, each axis's", "method": {"name": "quasi-harmonic phonons in a learned potential, starting from the crystal as relaxed in r²SCAN", "program": "the learned potential PET-MAD", "settings": {"potential": "PET-MAD"}, "run_in": "PET-MAD", "by_quantity": ["bulk modulus: PET-MAD, Reuss's bound at 300 K, on a structure that the potential relaxed and DFT didn't", "Grüneisen parameter, linear thermal expansion: PET-MAD, quasi-harmonic to first order, on a structure that the potential relaxed and DFT didn't, at 300 K", "heat capacity: PET-MAD, quasi-harmonic to first order, at constant pressure, on a structure that the potential relaxed and DFT didn't, at 300 K", "mean linear thermal expansion: PET-MAD, quasi-harmonic to first order, on a structure that the potential relaxed and DFT didn't"], "in_general": "The potential, not DFT, relaxes the crystal, whose phonons are calculated with it pulled and pushed. Grüneisen's relation gives the expansion, at the volume of 0 K. A potential's phonons can change erratically with strain. Which axis expands most is often wrong. The potential gives the forces and stresses. Our own scripts relax the crystal and take its compliance and force constants by finite differences, phonopy interpolates those, and the scripts sum over the modes.", "caveats": ["This first-order formula was chosen here over the full quasi-harmonic one because it matched measured expansions better, and this crystal may have been among those compared."]}, "values": {"mean_linear_thermal_expansion_at_300_K_by_a_learned_potential_in_10⁻⁶/K": 17.5, "mean_linear_thermal_expansion_from_300_to_1000_K_by_a_learned_potential_in_10⁻⁶/K": 18.9, "mean_Grüneisen_parameter_at_300_K_by_a_learned_potential": 2.02, "thermal_pressure_coefficient_at_300_K_by_a_learned_potential_in_MPa/K": 4.32, "Reuss_bulk_modulus_at_300_K_by_a_learned_potential_in_GPa": "78.4 (and 85.9 at 0 K without vibrations)", "heat_capacity_at_constant_pressure_at_300_K_by_a_learned_potential_in_J/(K·mol_of_atoms)": 23.0, "thermal_expansion_along_a_at_300_K_by_a_learned_potential_in_10⁻⁶/K": 17.5, "thermal_expansion_along_b_at_300_K_by_a_learned_potential_in_10⁻⁶/K": 17.5, "thermal_expansion_along_c_at_300_K_by_a_learned_potential_in_10⁻⁶/K": 17.5}, "structure": {"cell": {"a": 4.086}, "sites": [["Sc", "1a", 0, 0, 0], ["Al", "3c", 0, 0.5, 0.5]], "relaxed_in": "r²SCAN", "starting_structure": "a calculated one from the Materials Project"}, "notes_on_the_results": {"notes": ["Thermal expansion, quasi-harmonic to first order, in the learned potential PET-MAD, which learned r²SCAN. The potential itself relaxed the crystal, to 17.21 Å³ per atom, and every value here is for that structure, which DFT didn't relax. The phonons are on a dense mesh, with the crystal pulled and pushed a little. It leaves out electrons, spins, defects, melting and other changes of phase, and any anharmonicity beyond the modes' shift with strain.", "At 300 K the mean linear coefficient is 17.5 × 10⁻⁶/K. The mean coefficient is 8.7 at 100 K, 15.5 at 200 K, 18.3 at 400 K, 18.7 at 500 K, 19.1 at 700 K and 19.3 at 1000 K, and averages 18.9 from 300 to 1000 K. The modes and the stiffness are kept as at 0 K, so a real crystal's coefficient usually rises further when hot.", "At 300 K the coefficient is the mean Grüneisen parameter, 2.02, times the heat capacity, 2.13 J/(K cm³), over three times the bulk modulus, 82.2 GPa by Reuss's bound, all at the volume that zero-point motion gives at 0 K. The first two multiply to the thermal pressure coefficient, by which the pressure rises at fixed volume: 4.32 MPa/K.", "The lowest third of the modes, at 164 cm⁻¹ on average and with 64% of their kinetic energy on Al, have a Grüneisen parameter of 2.26, and add 6.9 × 10⁻⁶/K to the mean coefficient. For the middle third (241 cm⁻¹, 86% on Al) those are 1.98 and 5.7, and for the highest (303 cm⁻¹, 75% on Al) 1.81 and 4.9.", "Zero-point motion changes the static crystal's volume by +0.95%, and warming to 300 K by a further +0.98%. That takes the bulk modulus from the static crystal's 85.9 GPa to 78.4. The heat capacity at 300 K is 22.3 J/(K·mol of atoms) at constant volume, and 23.0 at constant pressure."]}, "run_times": {"this_calculation": ["The learned potential PET-MAD, relaxation (4 atoms): 17 s on 4 vCPUs (AMD EPYC).", "The learned potential PET-MAD, relaxation, and quasi-harmonic phonons in supercells (4-atom unit cell): 72 s on 4 vCPUs (AMD EPYC).", "Together these used 5.9 vCPU-minutes."]}}